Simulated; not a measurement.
{"formula": "Ti10VSb5", "space_group": "I422", "property": "Mössbauer parameters", "of": {"nucleus": "121Sb"}, "method": {"name": "r²SCAN", "program": "dft", "known_error": "In our tests its isomer shifts missed 16 measured ones by 0.5 mm/s on average, and its quadrupole couplings missed 83 measured ones of various elements, three of them Sb's, by 10% in the median."}, "notes": ["The parameters are for atoms at rest. Velocities are for the γ ray of 37.13 keV. The coupling is eQVzz, for the ground level's tabulated quadrupole moment Q of −543 mb (Stone, IAEA, INDC(NDS)-0833, 2021). A site's number counts its element's sites in the structure's order.", "The hyperfine field rests on the calculated magnetic order, leaves out its orbital and dipolar parts, and isn't given as a value. At Sb in Pd₂MnSb it was 15% too large (Phys. Rev. C 13, OSTI 7362589).", "The isomer shift is against InSb, from the density at the nucleus by a straight line that is fitted to the measured shifts of 16 sites. In our tests that line put InSb itself at +0.47 mm/s, and not at zero. How well it ranks similar crystals hasn't been tested.", "Spin–orbit coupling is left out, which can move the gradients at and beside Sb. In our tests it moved some heavy elements' by next to nothing, and Bi's in Bi₂Se₃ by over half.", "The gradients are those of the magnetic state, whose order, uneven filling of the orbitals or slight distortion can give a site a gradient or an asymmetry that the structure's symmetry forbids.", "A range runs over a site's atoms, which the magnetic state makes differ.", "The remaining notes are on the crystal's structure and ground state.", "r²SCAN can give a metal moments that are too large, or that the real one lacks, and can choose the wrong order."], "values": {"sites": {"Sb1": {"isomer_shift_mm_per_s": 2.75, "quadrupole_coupling_mm_per_s": 3.92, "Vzz_1e21_V_per_m2": -8.95, "asymmetry": 0.0, "Vzz_axis": "along c (towards a neighbouring V)", "contact_hyperfine_field_T": null}, "Sb2": {"isomer_shift_mm_per_s": 2.2, "quadrupole_coupling_mm_per_s": -5.77, "Vzz_1e21_V_per_m2": 13.2, "asymmetry": {"from": 0.79, "to": 0.8}, "Vzz_axis": "at 62° to its shortest bond (to Ti)", "contact_hyperfine_field_T": null}}, "mean_isomer_shift_mm_per_s": 2.31}, "structure": {"cell": {"a": 10.499, "c": 5.284}, "sites": [["Ti", "4c", 0, 0.5, 0], ["Ti", "16k", 0.076, 0.2188, 0.2347], ["V", "2a", 0, 0, 0], ["Sb", "2b", 0, 0, 0.5], ["Sb", "8j", 0.1629, 0.6629, 0.25]], "relaxed_in": "r²SCAN", "starting_structure": "a guess, made by putting other elements into another crystal's structure, and relaxing or resizing it with learned potentials"}, "ground_state": {"method": "r²SCAN", "program": "dft", "energy_above_hull_meV_per_atom": 3, "magnetic_order": "antiferromagnetic"}, "notes_on_the_results": {"notes": ["At Sb1 the calculation gives a contact hyperfine field of zero.", "At Sb2 the calculation gives a contact hyperfine field of size 0.3 to 3.4 T.", "By Löwdin's projections, Sb1's valence shell holds 1.48 s and 3.91 p electrons, of which the p orbital along the axis of Vzz holds 1.31 electrons, and the two across it 1.30 each on average; Sb2's valence shell holds 1.52 s and 3.90 p electrons, of which the p orbital along the axis of Vzz holds 1.27 electrons, and the two across it 1.32 each on average. These counts move charge from anions to cations, so they compare only between sites with like neighbours, and to about 0.03 electron. In our tests an imbalance of under 0.2 electron followed the gradient poorly. In a few test crystals an s electron was worth about −19 mm/s of shift, and a p electron +1."]}, "run_times": {"this_property": ["r²SCAN single point with electric field gradients, 2 runs (32 atoms, spin-polarised): 12 min (100 k-points) and 14 min (175 k-points) on 16 vCPUs (Intel Xeon).", "r²SCAN single point (32 atoms, 175 k-points, spin-polarised): 13 min on 16 vCPUs (Intel Xeon).", "Together these used 10 vCPU-hours."]}}